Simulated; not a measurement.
{"formula": "ZnGeAsP", "space_group": "Cc", "property": "electronic permittivity and Born charges", "method": {"name": "HSE06 perturbation theory, with the ions held, on the structure from r²SCAN", "program": "dft", "known_error": "In our tests of HSE06 on 19 crystals without moments, the electronic permittivity was typically 2% from the measured one, and at worst 35% too low."}, "notes": ["Those differ slightly, which adds to the error of any difference between the runs, and can by itself fail a check.", "The indices and the reflectance, at normal incidence, hold well below the gap and above the vibrations, and the polarisability is by Clausius and Mossotti's relation. A single permittivity is a mean over directions, and the single index and the reflectance follow from the mean electronic permittivity. The principal indices are listed lowest first, and the birefringence is their spread.", "Tensors have x along a and y in the plane of a and b, and a Born tensor is that of the atom at its site's listed position, with a row for each direction of the field.", "The structure's stability wasn't tested in HSE06.", "The remaining notes are on the crystal's structure and ground state.", "The gap in r²SCAN is typically 20 to 30% too narrow, by our tests."], "caution": "Some of these results are doubtful; see the notes after them.", "values": {"electronic_permittivity": 10.7, "refractive_index": 3.27, "principal_refractive_indices": [3.253, 3.258, 3.306], "birefringence": 0.053, "reflectance_below_the_gap": 0.283, "electronic_polarisability_Å3_per_formula_unit": 15.4, "electronic_permittivity_tensor": [[10.6, 0, -0.1], [0, 10.6, 0], [-0.1, 0, 10.9]], "born_charges_e": [{"site": "Zn", "mean": 1.71, "tensor": [[1.79, -0.15, -0.02], [0.13, 1.78, -0.06], [-0.03, -0.07, 1.55]]}, {"site": "Ge", "mean": 1.98, "tensor": [[1.93, -0.29, -0.02], [0.28, 1.93, 0.07], [0.07, 0.01, 2.09]]}, {"site": "As", "mean": -1.62, "tensor": [[-1.67, 0.05, 0.06], [0.11, -1.65, -0.15], [0.13, -0.29, -1.53]]}, {"site": "P", "mean": -2.07, "tensor": [[-2.05, -0.12, -0.03], [-0.06, -2.06, 0.05], [-0.17, -0.02, -2.11]]}]}, "structure": {"cell": {"a": 7.87, "b": 7.863, "c": 6.72, "beta": 125.5}, "sites": [["Zn", "4a", 0, 0.1345, 0], ["Ge", "4a", 0.0136, 0.3798, 0.5001], ["As", "4a", 0.1341, 0.1245, 0.7501], ["P", "4a", 0.1317, 0.3781, 0.2505]], "relaxed_in": "r²SCAN", "starting_structure": "a calculated one from the Open Quantum Materials Database"}, "ground_state": {"method": "r²SCAN", "program": "dft", "energy_above_hull_meV_per_atom": 3, "magnetic_order": "none"}, "notes_on_the_results": {"notes": ["The field's first k-mesh was too coarse, so HSE06's response is from a finer one.", "Where the gap without exact exchange is narrow or closed, as it is here, HSE06's electronic permittivity can be far off."]}, "run_times": {"this_property": ["HSE06 single point (8 atoms, 60 k-points): 23 s on 16 vCPUs (AMD EPYC).", "HSE06 DFPT permittivity and Born charges with their ground state (8 atoms, 60 k-points): 15 min on 16 vCPUs (AMD EPYC).", "HSE06 DFPT permittivity and Born charges with their ground state (8 atoms, 225 k-points, 1,200-point k-mesh for the field's response in a reduced basis, 2,016-point k-mesh for the sum of the electric susceptibility, 3×3×3 k-mesh for the exact exchange in that response): 36 min on 32 vCPUs (AMD EPYC).", "r²SCAN DFPT permittivity and Born charges with their ground state (8 atoms, 60 k-points): 68 s on 16 vCPUs (AMD EPYC).", "r²SCAN DFPT permittivity and Born charges with their ground state (8 atoms, 128 k-points, 432-point k-mesh for the density and further k-points of its own for the field's response): 69 s on 16 vCPUs (AMD EPYC).", "Together these used 24 vCPU-hours."]}}